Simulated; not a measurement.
{"material": "amorphous Ge₁₅Se₆₅Te₂₀", "family": "selector and phase-change alloys", "design": {"base": "Se", "second": "Ge", "second_percent": 15, "third": "Te", "third_percent": 20, "fourth": null, "fourth_percent": 0}, "nominal_atomic_percent": {"Ge": 15.0, "Se": 65.0, "Te": 20.0}, "method": "One cell of this glass, which learned potentials quenched from the melt and DFT then relaxed. One cell's values scatter about the glass's. The melts were cooled under a load, which was chosen to bring six trial glasses near their measured densities. So fast a quench leaves more disorder than a real glass has, and the composition may really crystallise or unmix. VASP then calculated the cells in r²SCAN+rVV10 at one k-point, without spin. A cell counts as relaxed if no force is over 0.15 eV/Å. A learned potential proposes how the ions follow a strain or a field, and directions in which it slides are pinned. That can leave one cell's modulus a fifth too high. The moduli are Voigt's averages, an upper bound. Neighbours are counted within 0.4 Å of the sum of their covalent radii but not across four-membered rings, and their means are over the atoms. The mean bond length averages each kind of bond's median. The formation energy is from the elements' crystals and molecules, whose runs had their own cutoff and k-meshes, with no correction. The electrons' responses are plain r²SCAN's. The spectrum is of independent electrons on a finer mesh, with the empty bands raised by HSE06's shift. Tauc's line is fitted where α is 100,000 to 400,000 per cm. The index is at 1550 nm, from that spectrum alone. The index leaves out the defects' absorption, below the Tauc gap or under 0.25 eV in r²SCAN. A nearly gapless cell's index can be a fifth from the others'.", "check_against_measurements": {"summary": "Against measurements on chalcogenide films and glasses, this method's mean error, and its root-mean-square error in a change, were: density 3% low and 4% (32 cases, and 1 with no value); Young's modulus 14% low and 20% (32 cases); index 7% high and 11% (18 cases); dielectric constant κ 4% high and 24% (8 cases, and 2 with no value); Tauc gap 22% low and 29% (27 cases). Over amorphous materials of all sorts, they were 1% high and 2% for 50 bond lengths, and 1% high and 13% for 53 coordination numbers. Between like materials the Tauc gap did no better than predicting no change. There were too few cases to judge dielectric constant κ. No formation energy or thermal conductivity was compared.", "properties": {"density": {"bar": "met", "least_change_taken_as_resolved": "10%"}, "Young's modulus": {"bar": "missed, with an error in a change of 20%, against a bar of 13% and 44% for predicting no change", "least_change_taken_as_resolved": "22%"}, "refractive index": {"bar": "missed, with an error in a change of 11%, against a bar of 3.5% and 22% for predicting no change", "least_change_taken_as_resolved": "13%"}, "mean bond length": {"bar": "missed, with an error in a change of 2.7% among films, against a bar of 2% and 22% for predicting no change", "least_change_taken_as_resolved": "4%"}, "mean coordination number": {"bar": "missed, with an error in a change of 13% (15% among films), against a bar of 10% and 69% for predicting no change", "least_change_taken_as_resolved": "17%"}}, "failed": {"Tauc gap, between like materials": "an error in a change of 29%, against a bar of 9% and 24% for predicting no change"}}, "atoms_in_the_cell": {"Ge": 15, "Se": 65, "Te": 20}, "density_g_per_cm3": 4.564, "youngs_modulus_gpa": 13.961, "mean_coordination": 2.32, "mean_bond_length_angstrom": 2.463, "formation_energy_ev_per_atom": -0.032, "static_dielectric_constant": 13.545, "refractive_index": 3.004, "tauc_gap_ev": 1.084, "bulk_modulus_gpa": 10.993, "shear_modulus_gpa": 5.418, "electronic_dielectric_constant": 8.618, "hse06_gap_between_levels_at_gamma_ev": 0.901, "failures": [], "structure_from_the_learned_potential": {"cubic_cell_side_angstrom": 14.809, "positions_angstrom": {"Ge": [[12.469, 10.912, 12.159], [4.63, 7.868, 10.846], [10.581, 0.259, 7.631], [10.55, 0.193, 3.822], [2.866, 8.026, 14.117], [14.203, 7.216, 9.384], [0.034, 8.458, 6.669], [6.773, 10.498, 7.177], [3.534, 4.471, 11.803], [5.779, 14.387, 13.582], [5.952, 2.036, 1.374], [8.723, 12.786, 8.192], [4.547, 11.509, 12.144], [13.581, 1.272, 2.529], [1.02, 10.967, 12.803]], "Se": [[9.577, 5.642, 7.798], [4.373, 8.124, 2.649], [14.173, 0.926, 9.111], [6.237, 12.428, 0.102], [3.096, 6.183, 10.108], [4.301, 1.008, 14.797], [8.955, 3.59, 8.589], [1.952, 4.454, 13.619], [1.157, 8.592, 12.558], [5.514, 4.303, 5.435], [12.848, 10.003, 2.737], [7.765, 0.85, 13.21], [8.732, 0.133, 9.177], [11.31, 1.978, 2.428], [6.379, 2.568, 10.732], [3.279, 9.571, 1.047], [7.425, 12.611, 6.196], [13.849, 14.36, 0.961], [2.897, 11.845, 13.897], [7.653, 11.039, 9.383], [13.28, 10.241, 6.345], [11.95, 8.544, 12.19], [12.025, 8.156, 9.875], [9.194, 5.856, 11.792], [4.89, 13.796, 11.462], [9.363, 11.658, 3.856], [0.788, 12.261, 10.848], [6.519, 3.374, 8.553], [13.77, 10.96, 10.153], [13.926, 0.457, 4.725], [8.108, 1.218, 0.688], [12.328, 1.873, 7.953], [5.888, 4.324, 12.198], [4.786, 11.591, 4.229], [6.242, 1.411, 3.665], [4.985, 7.458, 13.138], [3.447, 3.211, 5.46], [2.564, 2.498, 10.988], [9.231, 4.398, 0.65], [4.583, 9.908, 6.858], [0.32, 3.012, 2.066], [5.486, 4.351, 1.237], [9.464, 1.166, 5.704], [10.151, 9.017, 6.897], [11.911, 14.127, 11.451], [11.039, 12.731, 7.635], [7.913, 8.604, 6.276], [12.23, 4.224, 13.318], [6.658, 10.977, 13.104], [10.538, 12.29, 12.09], [12.357, 13.557, 4.369], [13.629, 6.468, 7.193], [1.168, 8.687, 8.735], [8.945, 13.66, 2.626], [1.35, 8.401, 4.725], [10.63, 2.541, 12.962], [12.06, 0.643, 13.332], [2.306, 6.052, 0.501], [4.388, 13.253, 2.51], [0.9, 11.722, 3.304], [6.533, 7.344, 9.517], [3.998, 10.155, 10.297], [0.088, 5.424, 10.772], [13.442, 8.255, 1.297], [13.836, 11.399, 14.043]], "Te": [[7.824, 8.251, 0.041], [6.211, 9.81, 3.087], [10.234, 5.207, 5.282], [14.384, 4.63, 3.881], [8.54, 8.18, 10.802], [3.892, 0.531, 4.003], [1.475, 0.775, 7.675], [1.41, 13.693, 1.762], [4.916, 6.792, 6.089], [9.216, 7.91, 2.489], [1.992, 12.049, 5.585], [12.518, 6.054, 2.329], [11.301, 7.778, 4.902], [2.36, 6.051, 4.992], [2.934, 3.048, 8.359], [10.451, 10.386, 1.839], [14.576, 12.297, 7.187], [9.914, 6.58, 14.141], [7.617, 4.904, 2.567], [12.771, 4.072, 10.804]]}}, "structure_relaxed_by_dft": {"cubic_cell_side_angstrom": 14.724, "positions_angstrom": {"Ge": [[12.738, 11.109, 12.448], [4.481, 7.703, 11.001], [10.365, 0.431, 7.629], [10.342, 0.092, 3.868], [2.5, 7.664, 14.078], [14.048, 7.34, 9.459], [14.567, 8.603, 6.711], [6.716, 10.461, 7.022], [3.282, 4.206, 11.618], [6.085, 14.288, 13.175], [6.101, 1.985, 1.076], [8.682, 12.74, 8.147], [4.766, 11.345, 12.009], [13.467, 1.175, 2.788], [1.398, 10.895, 12.967]], "Se": [[9.255, 5.764, 7.785], [4.058, 8.1, 2.747], [13.835, 1.722, 8.847], [6.698, 12.379, 14.517], [2.904, 6.099, 10.13], [4.516, 0.844, 14.45], [8.648, 3.767, 8.754], [1.674, 3.988, 13.366], [1.09, 8.577, 12.392], [5.626, 4.511, 5.22], [12.928, 9.466, 2.994], [8.037, 0.907, 12.809], [8.515, 0.178, 9.172], [11.201, 2.002, 2.724], [6.015, 2.342, 10.412], [2.313, 8.926, 1.352], [7.417, 12.583, 6.106], [13.711, 14.373, 1.04], [3.454, 11.449, 14.007], [7.724, 10.845, 9.207], [13.122, 10.498, 6.498], [11.877, 8.842, 12.384], [11.993, 8.522, 10.059], [8.997, 5.568, 11.864], [4.983, 13.609, 11.181], [9.213, 11.494, 3.675], [1.098, 12.385, 11.152], [6.267, 3.352, 8.343], [13.972, 11.128, 10.411], [13.694, 0.084, 4.887], [8.292, 1.204, 0.396], [11.923, 2.257, 7.602], [5.619, 3.989, 12.043], [4.86, 11.672, 4.044], [6.376, 1.446, 3.393], [4.772, 7.391, 13.333], [3.549, 3.427, 5.093], [2.372, 2.313, 10.592], [9.274, 4.381, 0.724], [4.488, 9.974, 6.725], [0.447, 2.839, 2.609], [5.5, 4.281, 0.959], [9.038, 0.93, 5.687], [10.004, 8.872, 6.77], [12.011, 14.372, 11.107], [11.062, 12.883, 7.811], [7.783, 8.609, 5.966], [12.365, 4.446, 13.362], [6.996, 10.895, 12.716], [10.981, 12.748, 12.472], [12.053, 13.232, 4.307], [13.214, 6.706, 7.307], [1.135, 8.702, 8.7], [8.892, 13.492, 2.452], [1.023, 8.43, 4.702], [11.83, 2.17, 13.785], [13.364, 0.899, 12.535], [1.824, 5.627, 0.349], [4.463, 13.226, 2.245], [0.969, 11.726, 3.246], [6.305, 7.001, 9.627], [4.04, 9.962, 10.247], [14.613, 5.386, 10.65], [13.4, 7.711, 1.54], [14.193, 11.366, 14.329]], "Te": [[7.887, 8.339, 0.018], [5.949, 9.792, 2.693], [9.95, 4.953, 5.374], [14.188, 4.463, 4.292], [8.48, 7.759, 10.628], [3.985, 0.628, 3.643], [1.097, 1.04, 7.291], [1.399, 13.739, 1.725], [4.806, 7.018, 5.918], [9.152, 7.787, 2.56], [2.037, 12.023, 5.519], [12.324, 5.56, 2.544], [11.133, 7.482, 4.88], [2.21, 6.125, 4.997], [2.875, 3.031, 8.008], [10.587, 10.151, 1.887], [14.673, 12.375, 7.321], [9.883, 6.517, 14.105], [7.438, 4.85, 2.532], [12.168, 4.649, 10.835]]}}, "run_times": ["melt and quench on a learned NEP in LAMMPS, and an anneal on PET-MAD-S 1.6, 6 runs (100 atoms): 662 to 732 s each on 4 vCPUs (Intel Xeon).", "r²SCAN+rVV10 relaxation in VASP, 6 runs (100 atoms): 533 to 3,317 s each on 16 vCPUs (AMD EPYC, Intel Xeon).", "r²SCAN response to a field in VASP, 3 runs (100 atoms): 2,607 to 4,028 s each on 16 vCPUs (AMD EPYC).", "r²SCAN+rVV10 force constants in VASP, 3 runs (100 atoms): 510 to 1,191 s each on 16 vCPUs (AMD EPYC, Intel Xeon).", "r²SCAN+rVV10 elastic constants in VASP, 6 runs (100 atoms): 918 to 3,190 s each on 16 vCPUs (AMD EPYC, Intel Xeon).", "HSE06 levels in VASP, 4 runs (100 atoms): 208 to 377 s each on 16 vCPUs (AMD EPYC).", "r²SCAN optical spectrum in VASP, 4 runs (100 atoms): 677 to 1,056 s each on 16 vCPUs (AMD EPYC).", "r²SCAN response to a field in VASP, with no result: 147 s on 16 vCPUs (AMD EPYC)."]}